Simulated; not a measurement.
{"formula": "WS2", "space_group": "P6_3/mmc", "property": "point defect", "of": {"defect": "F on S's site"}, "method": {"name": "HSE06 supercell at one k-point, with the atoms relaxed from where r²SCAN+rVV10 left them after a search in PBEsol, and corrected for its size, with r²SCAN+rVV10's changes of energy in a larger supercell of 114 atoms", "program": "VASP 6.6.1, with our DFT code for the band gap and the permittivities, and pydefect 0.10.1 for the correction", "known_error": "Twenty donors' levels were 0.13 eV from measured ones on average, but the eight deeper than 0.1 eV were 0.3 off and the worst 1.2; those tests had no larger supercell and no relaxation in the hybrid."}, "notes": ["Charges from +1 to −1 were calculated, in a supercell of 54 atoms whose images lie 9.5 Å apart. There, at one mean-value k-point, away from Γ, VASP relaxed eight defect structures with PBEsol, and then, with r²SCAN+rVV10, the best at each charge that the defect held. A relaxation stops, often at its first step in the second functional, once it is predicted to gain under 4 meV more in the first or 8 meV in the second, and that gain is counted. One that runs out of steps may have up to 50 meV left. The size correction (after Kumagai and Oba) uses a static permittivity of 5.4 to 13.3 by axis.", "Only the nearest neighbours are listed, so longer bonds may be left out.", "The remaining notes are on the crystal's structure and ground state.", "The gap in r²SCAN+rVV10 is typically 20 to 30% too narrow, by our tests."], "structure": {"cell": {"a": 3.17, "c": 12.492}, "sites": [["W", "2c", "1/3", "2/3", 0.25], ["S", "4f", "1/3", "2/3", 0.6249]], "relaxed_in": "r²SCAN+rVV10", "starting_structure": "a measured one from the Crystallography Open Database"}, "values": {"host_band_gap_eV": 1.59, "stable_charges": [1, 0, -1], "transition_levels": [{"charges": "+1/0", "above_valence_band_eV": 0.66, "below_conduction_band_eV": 0.93}, {"charges": "0/-1", "above_valence_band_eV": 1.39, "below_conduction_band_eV": 0.19}], "capture_of_a_carrier": {"charge_before": 1, "captures": "electron", "zero_phonon_line_eV": 0.93, "relaxation_energy_eV": 0.5, "mean_phonon_energy_meV": 26, "huang_rhys_factor": 19.6, "classical_barrier_to_nonradiative_capture_eV": 0.09, "emission_peak_if_radiative_eV": 0.42, "emission_width_at_300_K_eV": 0.4}}, "ground_state": {"method": "r²SCAN+rVV10", "program": "our DFT code", "energy_above_hull_meV_per_atom": 0, "magnetic_order": "none"}, "notes_on_the_results": {"notes": ["VASP then relaxed the perfect cell and three of the defect's structures in HSE06, on the same lattice but without dispersion forces. The perfect cell's atoms moved by up to 0.02 Å, which gained 0.14 eV, and the defect's structures were given the same moves beforehand. The valence-band top is the perfect cell's highest level, moved by r²SCAN's step from its k-point to the true top. The gap of 1.59 eV is HSE06's by our DFT code on r²SCAN's structure, plus the 0.01 eV by which relaxing widened it at the cell's k-point. These values leave out spin–orbit coupling, which narrows the ground state's gap by 0.05 eV.", "With r²SCAN+rVV10, VASP also relaxed the states that are stable or nearly so in a larger supercell, of 114 atoms whose images lie 13.8 Å apart, and corrected them likewise. That changed their energies by −0.09 eV at +1, +0.02 eV at 0 and −0.08 eV at −1. HSE06 wasn't run in that cell, and its energies at those charges are given the same changes. A still larger cell might move a level by up to as much again, either way.", "As the Fermi level rises through the gap, the defect's charge goes from +1 to 0, then −1. (+1/0) lies 0.66 eV above the valence-band top and 0.93 eV below the conduction-band bottom. (0/−1) lies 1.39 eV above the valence-band top and 0.19 eV below the conduction-band bottom.", "Counting from the valence-band top, the study from r²SCAN+rVV10's energies, in HSE06's gap of 1.58 eV on r²SCAN's structure, has (+1/0) at 0.76 eV; (0/−1) at 1.32 eV.", "At a charge of +1, it has 3 W at 2.21 Å, where S had 3 W at 2.39 Å, and lies 0.3 Å off the site. At a charge of 0, with one unpaired electron and 76% of the atoms' spin on one W, it has 2 W at 2.14 Å, where S had 3 W at 2.39 Å, and lies 0.4 Å off the site. At a charge of −1, it has 2 W at 2.15 to 2.18 Å, where S had 3 W at 2.39 Å, and lies 0.5 Å off the site.", "The defect's own relaxation in HSE06 gained 0.00 eV at +1, 0.01 eV at 0 and 0.01 eV at −1.", "At a charge of +1 the defect can capture an electron from the conduction-band bottom, which frees 0.93 eV. The atoms then move, by 3.0 amu^½ Å in mass-weighted distance, and give 0.50 eV to phonons, so the emission peaks at 0.42 eV. By the forces that set off that motion, the phonons' mean energy is 26 meV, and so the Huang–Rhys factor is 20. That makes the band 0.27 eV wide at half its height in the cold, and 0.40 eV at 300 K. The two states' parabolas cross 0.09 eV up, which is the classical barrier to capture without light. Any error in HSE06's gap passes into these energies. Stiff modes rule the phonons' mean energy, so the Huang–Rhys factor is a lower bound. In our one test, HSE06 put the emission of C in GaN 0.6 eV too low."]}, "run_times": {"this_property": ["Our DFT code, r²SCAN single point, 2 runs (6 atoms): 5 s (98 k-points) and 5 s (432 k-points) on 4 vCPUs (AMD EPYC).", "Our DFT code, r²SCAN single point with band energies, 4 runs (6 atoms): from 4 s (98 k-points, bands at 7 k-points) to 5 s (98 k-points, bands at 21 k-points) on 4 vCPUs (AMD EPYC), summing to 18 s.", "Our DFT code, HSE06 single point with band energies (6 atoms, 243 k-points, bands at 4 k-points): 33 s on 16 vCPUs (AMD EPYC).", "Our DFT code, r²SCAN DFPT Γ-point phonons, permittivity and Born charges with their ground state (6 atoms, 243 k-points, 243-point k-mesh for the density and further k-points of its own for the field's response): 18 s on 16 vCPUs (AMD EPYC).", "pydefect, finite-size charge corrections, 12 runs: 2 to 3 s each on 4 vCPUs (AMD EPYC), summing to 32 s.", "Its runs, timed or not, include those on the perfect crystal, and the semilocal search for the defect's structures."]}}